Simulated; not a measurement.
{"material": "amorphous SiO₂/largely crystalline HfO₂ with an oxide layer of 75% B and 25% Ti", "family": "dipole layers between amorphous silica and largely crystalline hafnia", "design": {"dopant": "B", "codopant": "Ti", "share": 25}, "added_cations_1e14_per_cm2": {"B": 5.44, "Ti": 1.81}, "method": "Learned potentials made this structure. NEP89 quenched the two films, and PET-MAD relaxed them, and then, with every mass set to 25 u, melted the middle of the stack at 5000 K, held it at 3200 K for 4.5 ps, cooled it to 1400 K in 9 ps and then to 100 K, and relaxed it. r²SCAN at 500 eV (PAW, Γ point, dipole correction) then relaxed it for up to 12 steps, towards 0.12 eV/Å. Atoms tagged 0 stayed where the potentials put them, and those tagged 2 moved as one body. The undoped stacks' and crystalline oxides' values were calculated beforehand in the DFT code, with the same PAW files. A threshold shift is the vacuum step of a blank, which is the same stack with a layer of HfO₂, less this stack's.", "check_against_measurements": "This method missed its check: for six elements, differences between mean shifts were 0.32 V off, where 0.25 was allowed and predicting no change gives 0.44. That supports a large change's direction, and not its size. The other quantities are unchecked. No measured shift was compared for B. Measured with Ti alone, in other stacks: about +0.25 V for 1 nm of its oxide (Maeng et al., Applied Physics Letters 96, 082905, 2010).", "limits": "There is no silicon channel, gate metal or fixed charge, and the layer was put at the interface by hand. The potentials have no explicit long-range electrostatics. PET-MAD's energies favour large dipoles more than r²SCAN's do, so it probably exaggerates differences between layers. The slab's free faces can set its gap. The melt's height is fixed by an assumed volume for each oxide, which the added thickness mostly repeats.", "note": "This is one small glass. Its step scatters from glass to glass by 0.6 to 1.2 V, depending on the layer, so only the mean of many is a prediction. A state's shares are as the DFT code divides it among the atoms, and another division would give other shares.", "zero_of_the_shifts": "The blank only adds HfO₂ to HfO₂, which should shift nothing, yet its vacuum step lies 0.26 ± 0.05 V from that of the stack with no layer, for an unknown cause. So the zero of these shifts is unsure by about that much, and those from the blank were mostly more negative than the measured ones. This layer's mean shift is negative from the blank and positive from the stack with no layer, so the calculation doesn't show which way it moves a threshold.", "threshold_shift_of_all_cells_V": {"mean": -0.088, "standard_error": 0.072, "cells": 128, "mean_from_the_stack_with_no_layer": 0.177}, "r2SCAN": {"vacuum_step_hafnia_less_silica_eV": -1.579, "slab_gap_eV": 2.95, "highest_filled_state_shares": {"O": 0.94, "Si": 0.0, "Hf": 0.02, "B": 0.03, "Ti": 0.0}, "lowest_empty_state_shares": {"O": 0.21, "Si": 0.0, "Hf": 0.04, "B": 0.01, "Ti": 0.74}, "threshold_shift_V": -0.316, "largest_force_left_eV_per_angstrom": 0.079, "dopants": {"B": {"effective_coordination_number": 3.12, "oxygen_bond_angstrom": 1.391, "share_of_its_oxygens_on_Si": 0.06, "share_of_its_oxygens_on_Hf": 0.89}, "Ti": {"effective_coordination_number": 4.27, "oxygen_bond_angstrom": 1.86, "share_of_its_oxygens_on_Si": 0.56, "share_of_its_oxygens_on_Hf": 0.44}}, "Si_O_Si_bridges": 43, "oxygens_on_one_Si": 10, "O_O_bonds": 0}, "structure_from_the_learned_potentials": {"cell_angstrom": [10.5, 10.5, 29.0], "elements": "O O O O Si Si O Si Si Si Si O O Si O O O O Si O O O Si O O O Si Si O Si Si Si Si O O O O Si O O O Si O Si O O O O Si O O O O O O Si Si O Si O O O O O Si O O O O Si O O Hf O O O O O O O O O O O O O O Hf O Hf O Hf O O Hf O O O O O Hf Hf O Hf O O O O O Hf O Hf Hf Hf O Hf O Hf O Hf O O O O O O Hf Hf Hf O Hf O O O Hf Hf Hf O O O O Hf Hf O B O B O O O O B O B O O Ti O B Ti O O O B O", "tags": "111001101011111101001001001001000101011101111011100000110100111010100101112111121122211222112212121121212222222112221212121211122212112121121112111111111111111111111", "positions_angstrom": [[2.78, 2.048, 12.407], [0.423, 7.484, 13.654], [5.041, 0.817, 13.031], [1.158, 9.436, 7.416], [10.282, 9.322, 8.222], [5.114, 4.455, 12.904], [6.326, 9.053, 12.487], [3.871, 9.848, 6.73], [8.471, 3.388, 14.644], [7.702, 5.45, 6.682], [3.824, 0.225, 9.598], [3.764, 6.953, 10.593], [1.465, 5.648, 11.189], [1.808, 8.281, 13.305], [2.861, 7.084, 13.026], [8.188, 2.834, 13.138], [6.388, 6.367, 6.483], [0.372, 0.925, 11.653], [8.786, 3.986, 9.075], [4.925, 8.612, 6.56], [10.195, 4.689, 9.418], [4.45, 1.598, 9.052], [5.206, 7.167, 7.243], [9.502, 9.34, 12.452], [5.641, 7.363, 8.808], [8.546, 9.056, 5.642], [2.917, 6.142, 11.722], [4.771, 2.083, 7.539], [7.656, 3.997, 5.947], [1.194, 4.584, 9.984], [1.164, 9.407, 5.804], [3.706, 4.853, 8.139], [9.131, 0.048, 6.045], [4.857, 4.927, 9.299], [3.899, 6.18, 7.203], [8.164, 3.352, 10.446], [9.299, 10.493, 7.675], [7.389, 2.693, 11.725], [8.351, 7.056, 12.807], [5.781, 5.777, 13.556], [9.624, 7.906, 7.762], [0.174, 9.817, 11.407], [3.791, 4.835, 12.062], [9.43, 8.065, 13.472], [4.886, 10.129, 10.654], [0.422, 7.996, 5.396], [1.401, 3.062, 10.465], [6.336, 6.416, 11.054], [5.153, 6.387, 9.968], [3.931, 3.467, 7.307], [6.352, 2.299, 7.406], [4.395, 0.877, 6.495], [0.125, 0.099, 5.339], [2.744, 9.601, 5.546], [8.935, 8.132, 15.054], [1.741, 1.697, 11.229], [9.46, 7.758, 6.126], [2.415, 0.61, 10.251], [7.792, 2.586, 6.753], [8.871, 6.288, 5.906], [6.031, 3.564, 11.908], [7.032, 1.102, 11.46], [1.685, 4.067, 14.982], [8.246, 1.367, 5.763], [5.875, 0.008, 11.895], [8.867, 2.793, 7.964], [4.568, 3.359, 14.002], [2.251, 5.004, 8.837], [7.91, 5.144, 8.287], [3.956, 1.898, 13.491], [3.472, 9.816, 8.318], [10.384, 9.45, 9.844], [3.026, 3.073, 16.261], [3.341, 1.511, 14.9], [1.456, 9.428, 23.658], [6.951, 10.068, 16.973], [2.8, 5.335, 16.535], [0.074, 5.732, 19.242], [3.37, 5.792, 19.715], [6.698, 5.93, 23.661], [6.761, 4.14, 18.996], [2.301, 9.274, 14.439], [1.77, 7.678, 21.842], [9.513, 9.433, 23.609], [9.51, 5.937, 23.616], [9.785, 2.697, 15.27], [1.2, 1.509, 16.054], [5.551, 0.68, 23.23], [4.3, 4.187, 21.648], [8.142, 5.933, 22.139], [5.567, 1.766, 19.23], [4.841, 3.678, 19.506], [4.3, 0.68, 21.643], [7.026, 4.182, 21.846], [9.064, 6.153, 16.185], [7.025, 0.681, 21.845], [8.251, 6.07, 20.066], [4.256, 5.94, 23.606], [1.456, 1.194, 18.931], [0.006, 2.85, 19.334], [5.554, 4.182, 23.233], [6.979, 0.291, 18.942], [7.024, 7.682, 21.848], [1.867, 5.614, 18.353], [1.774, 0.68, 21.841], [9.553, 0.681, 21.655], [9.512, 2.431, 23.61], [6.699, 9.432, 23.661], [1.771, 4.184, 21.836], [2.888, 9.429, 22.125], [4.257, 9.432, 23.598], [3.695, 0.661, 19.226], [9.257, 9.585, 16.562], [0.308, 0.68, 23.236], [9.552, 4.184, 21.656], [5.55, 7.681, 23.234], [3.513, 1.462, 17.382], [0.308, 4.18, 23.237], [0.555, 5.839, 16.323], [0.306, 7.678, 23.24], [2.959, 9.472, 20.181], [1.455, 5.926, 23.66], [8.306, 9.535, 19.994], [1.455, 2.433, 23.652], [8.964, 0.553, 17.987], [3.272, 2.53, 20.046], [2.661, 10.391, 16.05], [2.891, 5.931, 22.128], [8.14, 9.432, 22.137], [4.258, 2.432, 23.597], [8.863, 4.195, 19.448], [6.699, 2.431, 23.657], [8.679, 4.599, 17.466], [1.841, 3.486, 17.998], [8.143, 2.431, 22.136], [9.613, 7.545, 19.543], [2.89, 2.433, 22.123], [4.674, 9.949, 16.055], [8.261, 2.155, 19.995], [9.553, 7.678, 21.655], [0.406, 9.26, 19.231], [3.954, 7.976, 19.293], [10.049, 0.712, 19.629], [4.3, 7.68, 21.645], [1.434, 8.958, 18.134], [5.106, 7.168, 17.857], [5.942, 7.115, 16.795], [1.928, 7.592, 18.457], [0.78, 9.27, 16.883], [2.807, 9.559, 17.934], [1.521, 9.038, 11.887], [1.188, 2.53, 18.74], [8.993, 7.718, 17.645], [5.856, 9.444, 16.316], [4.791, 3.867, 17.425], [5.312, 9.648, 19.193], [6.651, 4.228, 17.085], [9.803, 0.348, 15.19], [1.624, 5.129, 15.773], [6.592, 7.207, 12.633], [6.744, 5.993, 16.531], [8.749, 4.987, 14.652], [7.18, 3.179, 15.684], [10.455, 1.529, 15.483], [6.162, 8.127, 15.921]]}, "structure_after_r2SCAN": {"cell_angstrom": [10.5, 10.5, 29.0], "elements": "O O O O Si Si O Si Si Si Si O O Si O O O O Si O O O Si O O O Si Si O Si Si Si Si O O O O Si O O O Si O Si O O O O Si O O O O O O Si Si O Si O O O O O Si O O O O Si O O Hf O O O O O O O O O O O O O O Hf O Hf O Hf O O Hf O O O O O Hf Hf O Hf O O O O O Hf O Hf Hf Hf O Hf O Hf O Hf O O O O O O Hf Hf Hf O Hf O O O Hf Hf Hf O O O O Hf Hf O B O B O O O O B O B O O Ti O B Ti O O O B O", "tags": "111001101011111101001001001001000101011101111011100000110100111010100101112111121122211222112212121121212222222112221212121211122212112121121112111111111111111111111", "positions_angstrom": [[2.696, 2.023, 12.46], [0.38, 7.398, 13.607], [4.982, 0.792, 12.997], [1.158, 9.436, 7.416], [10.282, 9.322, 8.222], [5.087, 4.416, 12.899], [6.307, 9.034, 12.507], [3.871, 9.848, 6.73], [8.399, 3.265, 14.626], [7.702, 5.45, 6.682], [3.826, 0.221, 9.596], [3.736, 6.943, 10.582], [1.452, 5.619, 11.191], [1.756, 8.216, 13.274], [2.843, 7.047, 13.02], [8.167, 2.727, 13.113], [6.388, 6.367, 6.483], [0.348, 0.887, 11.648], [8.786, 3.986, 9.075], [4.925, 8.612, 6.56], [10.196, 4.673, 9.42], [4.45, 1.598, 9.052], [5.206, 7.167, 7.243], [9.478, 9.283, 12.449], [5.641, 7.363, 8.808], [8.546, 9.056, 5.642], [2.905, 6.114, 11.71], [4.771, 2.083, 7.539], [7.656, 3.997, 5.947], [1.195, 4.563, 9.98], [1.164, 9.407, 5.804], [3.706, 4.853, 8.139], [9.131, 0.048, 6.045], [4.856, 4.929, 9.297], [3.899, 6.18, 7.203], [8.154, 3.335, 10.439], [9.299, 10.493, 7.675], [7.365, 2.655, 11.698], [8.319, 6.979, 12.751], [5.738, 5.746, 13.562], [9.624, 7.906, 7.762], [0.146, 9.781, 11.404], [3.784, 4.808, 12.032], [9.388, 7.982, 13.438], [4.882, 10.086, 10.634], [0.422, 7.996, 5.396], [1.4, 3.038, 10.454], [6.3, 6.409, 11.064], [5.133, 6.392, 9.963], [3.931, 3.467, 7.307], [6.352, 2.299, 7.406], [4.395, 0.877, 6.495], [0.125, 0.099, 5.339], [2.744, 9.601, 5.546], [8.868, 7.999, 15.014], [1.714, 1.674, 11.235], [9.46, 7.758, 6.126], [2.43, 0.602, 10.276], [7.792, 2.586, 6.753], [8.871, 6.288, 5.906], [6.03, 3.552, 11.911], [6.989, 1.073, 11.429], [1.608, 3.933, 14.965], [8.246, 1.367, 5.763], [5.844, -0.022, 11.886], [8.867, 2.793, 7.964], [4.524, 3.315, 13.984], [2.251, 5.004, 8.837], [7.91, 5.144, 8.287], [3.902, 1.854, 13.507], [3.472, 9.816, 8.318], [10.365, 9.437, 9.84], [2.922, 2.936, 16.286], [3.329, 1.415, 14.925], [1.338, 9.206, 23.665], [6.819, 9.907, 16.982], [2.682, 5.177, 16.563], [-0.076, 5.574, 19.235], [3.245, 5.592, 19.714], [6.581, 5.707, 23.668], [6.644, 3.926, 18.985], [2.199, 9.218, 14.415], [1.653, 7.455, 21.848], [9.396, 9.21, 23.615], [9.392, 5.715, 23.622], [9.702, 2.584, 15.279], [1.119, 1.379, 16.033], [5.433, 0.458, 23.236], [4.183, 3.965, 21.655], [8.025, 5.711, 22.146], [5.445, 1.562, 19.228], [4.719, 3.472, 19.502], [4.183, 0.458, 21.65], [6.909, 3.96, 21.852], [8.954, 6.004, 16.18], [6.908, 0.459, 21.852], [8.106, 5.868, 20.068], [4.139, 5.718, 23.613], [1.338, 1.012, 18.943], [-0.144, 2.653, 19.292], [5.437, 3.959, 23.24], [6.853, 0.096, 18.958], [6.907, 7.459, 21.854], [1.721, 5.437, 18.366], [1.656, 0.458, 21.848], [9.435, 0.459, 21.662], [9.395, 2.209, 23.617], [6.582, 9.209, 23.668], [1.654, 3.962, 21.842], [2.771, 9.207, 22.132], [4.14, 9.21, 23.605], [3.57, 0.457, 19.224], [9.148, 9.43, 16.545], [0.19, 0.457, 23.243], [9.434, 3.962, 21.663], [5.433, 7.458, 23.24], [3.398, 1.303, 17.402], [0.191, 3.958, 23.243], [0.435, 5.673, 16.322], [0.188, 7.456, 23.246], [2.842, 9.251, 20.183], [1.337, 5.704, 23.666], [8.188, 9.298, 19.999], [1.338, 2.211, 23.659], [8.844, 0.347, 18.006], [3.16, 2.324, 20.056], [2.572, 10.264, 16.054], [2.774, 5.709, 22.134], [8.023, 9.209, 22.144], [4.14, 2.21, 23.604], [8.728, 4.005, 19.428], [6.582, 2.209, 23.664], [8.555, 4.446, 17.463], [1.724, 3.309, 18.022], [8.025, 2.209, 22.142], [9.428, 7.378, 19.537], [2.772, 2.21, 22.13], [4.558, 9.768, 16.052], [8.138, 1.927, 20.001], [9.436, 7.456, 21.662], [0.288, 9.058, 19.217], [3.836, 7.78, 19.274], [9.931, 0.52, 19.635], [4.182, 7.458, 21.652], [1.318, 8.778, 18.114], [4.981, 6.998, 17.823], [5.827, 6.947, 16.77], [1.814, 7.407, 18.419], [0.661, 9.105, 16.869], [2.686, 9.394, 17.928], [1.489, 8.986, 11.864], [1.059, 2.341, 18.731], [8.851, 7.559, 17.627], [5.746, 9.276, 16.311], [4.681, 3.694, 17.429], [5.198, 9.443, 19.196], [6.542, 4.049, 17.066], [9.692, 0.234, 15.215], [1.524, 4.981, 15.775], [6.556, 7.178, 12.645], [6.622, 5.817, 16.522], [8.642, 4.869, 14.635], [7.096, 3.036, 15.648], [10.363, 1.408, 15.484], [6.076, 7.965, 15.908]]}, "run_times": ["melt and quench of 2 cells with the learned potential PET-MAD, 64 runs (165 atoms): 2,406 to 5,073 s each on 4 vCPUs (AMD EPYC, Intel Xeon).", "r²SCAN relaxation, 128 runs (165 atoms): 118 to 1,093 s each on 16 vCPUs (AMD EPYC, Intel Xeon).", "HSE06 single point, 4 runs (165 atoms): 463 to 652 s each on 16 vCPUs (AMD EPYC, Intel Xeon)."]}